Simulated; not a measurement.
{"formula": "Y4CoAt5", "space_group": "C2/m", "property": "band gap", "method": {"name": "HSE06, without phonons or spin–orbit coupling", "program": "dft", "known_error": "In our tests on 44 magnetic insulators of 3d metals, HSE06 missed the measured gap, mostly an edge of absorption, by 0.7 eV on average, and was usually too wide."}, "notes": ["Whether the gap is direct is judged in the zone of the magnetic cell, which is twice as large as the crystal's primitive cell and folds its bands.", "HSE06 can hold up moments and open a false gap in a compound that is really a metal, as many with one d electron or a mixed valence are.", "HSE06 with spin–orbit coupling isn't set up here for magnets.", "Spin–orbit coupling, which is left out, may change this gap.", "The remaining notes are on the crystal's structure and ground state.", "Nearly all the compounds of At from which the hull is built are copies of like elements' compounds, so a missing competing phase is likelier than usual."], "caution": "The crystal's structure or ground state is in some doubt; see the notes after the results.", "values": {"band_gap_eV": 0.3, "gap_type": "indirect", "least_direct_gap_eV": 0.34, "band_gap_with_spin_orbit_eV": null}, "structure": {"cell": {"a": 19.521, "b": 4.112, "c": 8.895, "beta": 103.06}, "sites": [["Y", "4i", 0.1384, 0, 0.0695], ["Y", "4i", 0.5, 0, 0.1951], ["Co", "2a", 0, 0, 0], ["At", "2c", 0, 0, 0.5], ["At", "4i", 0.3246, 0, 0.1804], ["At", "4i", 0.3306, 0, 0.6487]], "relaxed_in": "r²SCAN+rVV10", "starting_structure": "a guess, made by putting other elements into another crystal's structure, with its cell estimated from like compounds, by learned potentials and a fit to DFT's volumes"}, "ground_state": {"method": "r²SCAN+rVV10", "program": "dft", "energy_above_hull_meV_per_atom": 2, "band_gap_eV": 0.0, "band_gap_with_spin_orbit_eV": 0.0, "magnetic_order": "antiferromagnetic"}, "notes_on_the_results": {"notes": ["The remaining notes are on the crystal's structure and ground state.", "r²SCAN puts the magnetic metals Cr, Fe and Co too low in energy beside many of their compounds, so one that has been made can seem unstable, most of all where that element is among its competing phases. Spin–orbit coupling, left out unless a result names it, is strong in At. In our r²SCAN tests it raised four astatides' formation energies by 0.2 eV per At atom, lowered KAtF₄'s by as much, and narrowed the astatides' gaps by up to 0.9 eV.", "Only some starts reach its moments, and DFT often gives such a metal moments that the real one lacks, so this one's may not be real."]}, "run_times": {"this_property": ["HSE06 single point with band energies, 2 runs (20 atoms, 18 k-points, spin-polarised): 7.4 min (bands at 12 k-points) and 8.7 min (bands at 7 k-points) on 32 vCPUs (Intel Xeon).", "HSE06 single point (20 atoms, 18 k-points, spin-polarised): 6.7 min on 32 vCPUs (Intel Xeon).", "Together these used 12 vCPU-hours."]}}